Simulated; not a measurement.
{"formula": "V3W6Cr2", "space_group": "C2/m", "property": "orbital make-up of the electronic states", "method": {"name": "r²SCAN, with Löwdin's projections of the states", "program": "our DFT code", "known_error": "In our tests on 61 crystals, our DFT code and VASP agreed within 0.05 eV on a centre and 1 point on a share nine times in ten, but another choice of orbitals often changes a share by 10 to 60% of itself, and typically moves a centre by 0.1 eV, or by 0.3 for an early metal's d and 0.7 for a metal's p."}, "notes": ["Our DFT code projects the states on free atoms' orbitals, made orthogonal by Löwdin's method, and our own script averages over energy, so counts and shares are approximate.", "A shell's centre is the mean energy of the middle 80% of its filled states, over all its element's atoms, and its marks are the means around their 10% and 90% points. Its count includes its share of the bonds, so a formally empty shell has one too.", "Energies are from the Fermi level, and states are counted down to −17 eV. A shell may have gaps between its marks, so its centre is a mean and needn't be a level. Weight in a distant band can pull a mark far out, and the centre too.", "Densities of states are of both spins, and are converged to about 5%, except beside narrow peaks and in dips. Those at the Fermi level are averaged over about 0.1 eV, so beside a steep edge they take in its tail.", "The rest of the states lies in shells that aren't named, such as most elements' outer s, or in no orbital, as between the atoms. Most metals' empty p shells aren't projected on, so their neighbours' counts and shares take in part of that weight.", "These states are calculated without spin–orbit coupling, which would split W 5d.", "The remaining notes are on the crystal's structure and ground state.", "r²SCAN puts the magnetic metals Cr, Fe and Co too low in energy beside many of their compounds, so one that has been made can seem unstable, most of all where that element is among its competing phases.", "r²SCAN can give a metal moments that are too large, or that the real one lacks, and can choose the wrong order."], "structure": {"cell": {"a": 27.844, "b": 4.336, "c": 2.674, "beta": 94.03}, "sites": [["V", "2a", 0, 0, 0], ["V", "4i", 0.1802, 0, 0.4564], ["W", "4i", 0.0885, 0, 0.7279], ["W", "4i", 0.2732, 0, 0.1819], ["W", "4i", 0.3652, 0, 0.9063], ["Cr", "4i", 0.4577, 0, 0.6371]], "relaxed_in": "r²SCAN", "starting_structure": "a calculated one from the Alexandria database"}, "values": {"filled_shells": {"V 3d": {"electrons_per_atom": 3.9, "centre_eV": -1.63, "lower_mark_eV": -3.9, "upper_mark_eV": -0.4}, "W 5d": {"electrons_per_atom": 5.0, "centre_eV": -2.68, "lower_mark_eV": -4.6, "upper_mark_eV": -0.9}, "Cr 3d": {"electrons_per_atom": 5.1, "centre_eV": -1.97, "lower_mark_eV": -3.7, "upper_mark_eV": -0.7}}, "states_at_the_fermi_level_per_eV_per_atom": 0.43, "mean_states_per_eV_per_atom_in_ranges_from_the_fermi_level": {"−1.5 to 0 eV": 1.15, "−0.3 to 0 eV": 0.52, "0 to 0.3 eV": 0.4, "0 to 1.5 eV": 0.67}, "shares_at_the_fermi_level_percent": {"W 5d": 32, "V 3d": 32, "Cr 3d": 13, "the rest": 23}, "states_at_the_fermi_level_per_eV_per_atom_of_its_element": {"V 3d": 0.5, "W 5d": 0.25, "Cr 3d": 0.3}}, "ground_state": {"method": "r²SCAN", "program": "our DFT code", "energy_above_hull_meV_per_atom": 74, "magnetic_order": "antiferromagnetic"}, "notes_on_the_results": {"notes": ["Within 1.5 eV of the Fermi level the density of states, per eV and atom and averaged over about 0.1 eV, is highest (1.47) at −0.95 eV. It stays above half of that from −2.93 to −0.33 eV, which reaches beyond those 1.5 eV. Within 1.5 eV of the Fermi level it is lowest (0.39) at +0.15 eV."]}, "run_times": {"this_property": ["Our DFT code, r²SCAN single point with density of states (22 atoms, 448 k-points, 2,925-point k-mesh for the density of states, spin-polarised): 4.2 min on 16 vCPUs (AMD EPYC)."]}}